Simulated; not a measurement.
{"material": "amorphous Ga₀.₉Be₀.₁O₁.₀₅N₀.₂₆ on GaN", "family": "amorphous insulators on GaN and silicon carbide", "design": {"channel": "GaN", "host": "Ga", "guest": "Be", "share": 0.1, "nitrogen": 0.2}, "what": "one periodic stack of amorphous Ga₀.₉Be₀.₁O₁.₀₅N₀.₂₆ and GaN(0001), with two interfaces", "formula": "Be6Ga173H18N137O69", "method": "Quenched from the melt with the learned potential PET-MAD, and partly relaxed in r²SCAN with the channel's inner planes held. The barriers use this stack's line-up, HSE06 edges for the channel, and dielectric-dependent PBE0 edges for the vibrating glass. The channel is two mirrored halves, whose backs are capped with hydrogen and face each other across a gap.", "check_against_measurements": {"summary": "Barriers for holes were compared with 18 photoemission values from three groups, mostly of simple oxides on GaN. A change of insulator within one group's values was 0.63 eV off, against 1.03 eV for predicting no change, but among the metal oxides alone it was hardly better than predicting no change. Barriers for electrons failed the same check (1.6 eV off, no better than no change), and oxynitrides, the interface's own dipole and the other properties are unchecked.", "properties": {"barrier for holes": {"bar": "missed, with an error in a change of 0.63 eV, where 0.5 was allowed and predicting no change gives 1.03", "least_change_taken_as_resolved": "0.65 eV"}}, "failed": {"barrier for electrons": "an error in a change of 1.63 eV, against a bar of 0.50 and 1.60 for predicting no change"}}, "known_limit": "Against 12 measured cases on GaN and SiC, ten of this method's conduction edges were within about 0.8 eV, as often high as low. MgO's was about 3 eV too low, and that of an oxide of Al and Ti 1.5 eV too high. So a change in the barrier for electrons between insulators was no better than predicting none.", "caveats": ["By our own rule, a cell is partly crystallised if its cations' strongest Bragg peak is over half a perfect crystal's. Glassy ones have 0.15 to 0.4 of it, and some lie between.", "The hybrid's gaps of these glasses can miss those of real films by about 2 eV either way. Silica's is 9.9 eV against a measured 8.9 (Afanas'ev and Stesmans, 2000), and MgO's barriers on GaN are 2.3 eV for holes and 0.1 for electrons, against a measured 1.2 and 2.8 (Supardan and colleagues, 2019)."], "against_photoemission": "This very pair wasn't compared. In the check's Ga₂O₃ on GaN, the insulator's conduction edge over the channel's valence edge is 0.38 eV below one group's measured value, and the barrier for holes is within 0.1 eV of one group's measured value. Nitrogen moves the valence edge, and this design may miss by another amount.", "quench_ps": 13.8, "partly_crystallised": false, "strongest_bragg_peak_of_the_cations": 0.298, "barriers_ev": {"electrons": 0.769, "holes": 0.115}, "r2scan_gap_at_one_k_point_ev": 0.918, "largest_force_left_ev_angstrom": 0.239, "structure_from_learned_potential": {"lattice_angstrom": [[9.567, 5.524, 0.0], [-9.567, 5.524, 0.0], [0.0, 0.0, 48.014]], "sites_fractional": [["Ga", 0.0086, 0.5051, 0.5861], ["Ga", 0.1688, 0.8314, 0.5833], ["Ga", 0.0009, 0.9991, 0.581], ["Ga", 0.1635, 0.3317, 0.5828], ["Ga", 0.3356, 0.6698, 0.5836], ["Ga", 0.3363, 0.163, 0.5834], ["Ga", 0.4928, 0.4947, 0.5841], ["Ga", 0.6684, 0.8308, 0.5824], ["Ga", 0.5015, 0.9982, 0.5822], ["Ga", 0.6675, 0.3356, 0.5846], ["Ga", 0.8307, 0.6617, 0.5842], ["Ga", 0.831, 0.1668, 0.5871], ["N", 0.1715, 0.6686, 0.5697], ["N", 0.3344, 0.9972, 0.5697], ["N", 0.1688, 0.1662, 0.5703], ["N", 0.33, 0.5005, 0.5705], ["N", 0.5034, 0.8326, 0.5701], ["N", 0.5006, 0.3328, 0.5707], ["N", 0.6637, 0.661, 0.5711], ["N", 0.8333, 0.003, 0.5712], ["N", 0.6681, 0.1682, 0.5718], ["N", 0.8375, 0.5002, 0.5718], ["N", 0.9984, 0.8289, 0.5711], ["N", 0.9948, 0.3312, 0.572], ["Ga", 0.1672, 0.6665, 0.5299], ["Ga", 0.3332, 0.9996, 0.5296], ["Ga", 0.1677, 0.1673, 0.5298], ["Ga", 0.3331, 0.5004, 0.53], ["Ga", 0.4998, 0.8327, 0.5297], ["Ga", 0.5003, 0.3333, 0.5302], ["Ga", 0.6661, 0.6653, 0.5302], ["Ga", 0.833, 0.0015, 0.5301], ["Ga", 0.6677, 0.1675, 0.5306], ["Ga", 0.8345, 0.5, 0.5308], ["Ga", 0.9999, 0.832, 0.53], ["Ga", 0.9985, 0.3331, 0.5309], ["N", 0.0, 0.5, 0.5169], ["N", 0.1667, 0.8333, 0.5169], ["N", 0.0, 0.0, 0.5169], ["N", 0.1667, 0.3333, 0.5169], ["N", 0.3333, 0.6667, 0.5169], ["N", 0.3333, 0.1667, 0.5169], ["N", 0.5, 0.5, 0.5169], ["N", 0.6667, 0.8333, 0.5169], ["N", 0.5, 0.0, 0.5169], ["N", 0.6667, 0.3333, 0.5169], ["N", 0.8333, 0.6667, 0.5169], ["N", 0.8333, 0.1667, 0.5169], ["Ga", 0.0, 0.5, 0.4762], ["Ga", 0.1667, 0.8333, 0.4762], ["Ga", 0.0, 0.0, 0.4762], ["Ga", 0.1667, 0.3333, 0.4762], ["Ga", 0.3333, 0.6667, 0.4762], ["Ga", 0.3333, 0.1667, 0.4762], ["Ga", 0.5, 0.5, 0.4762], ["Ga", 0.6667, 0.8333, 0.4762], ["Ga", 0.5, 0.0, 0.4762], ["Ga", 0.6667, 0.3333, 0.4762], ["Ga", 0.8333, 0.6667, 0.4762], ["Ga", 0.8333, 0.1667, 0.4762], ["N", 0.1667, 0.6667, 0.4628], ["N", 0.3333, 1.0, 0.4628], ["N", 0.1667, 0.1667, 0.4628], ["N", 0.3333, 0.5, 0.4628], ["N", 0.5, 0.8333, 0.4628], ["N", 0.5, 0.3333, 0.4628], ["N", 0.6667, 0.6667, 0.4628], ["N", 0.8333, 1.0, 0.4628], ["N", 0.6667, 0.1667, 0.4628], ["N", 0.8333, 0.5, 0.4628], ["N", 0.0, 0.8333, 0.4628], ["N", 1.0, 0.3333, 0.4628], ["Ga", 0.1667, 0.6667, 0.4221], ["Ga", 0.3333, 1.0, 0.4221], ["Ga", 0.1667, 0.1667, 0.4221], ["Ga", 0.3333, 0.5, 0.4221], ["Ga", 0.5, 0.8333, 0.4221], ["Ga", 0.5, 0.3333, 0.4221], ["Ga", 0.6667, 0.6667, 0.4221], ["Ga", 0.8333, 1.0, 0.4221], ["Ga", 0.6667, 0.1667, 0.4221], ["Ga", 0.8333, 0.5, 0.4221], ["Ga", 0.0, 0.8333, 0.4221], ["Ga", 1.0, 0.3333, 0.4221], ["N", 0.0, 0.5, 0.4088], ["N", 0.1667, 0.8333, 0.4088], ["N", 0.0, 0.0, 0.4088], ["N", 0.1667, 0.3333, 0.4088], ["N", 0.3333, 0.6667, 0.4088], ["N", 0.3333, 0.1667, 0.4088], ["N", 0.5, 0.5, 0.4088], ["N", 0.6667, 0.8333, 0.4088], ["N", 0.5, 0.0, 0.4088], ["N", 0.6667, 0.3333, 0.4088], ["N", 0.8333, 0.6667, 0.4088], ["N", 0.8333, 0.1667, 0.4088], ["Ga", 0.0, 0.5, 0.368], ["Ga", 0.1667, 0.8333, 0.368], ["Ga", 0.0, 0.0, 0.368], ["Ga", 0.1667, 0.3333, 0.368], ["Ga", 0.3333, 0.6667, 0.368], ["Ga", 0.3333, 0.1667, 0.368], ["Ga", 0.5, 0.5, 0.368], ["Ga", 0.6667, 0.8333, 0.368], ["Ga", 0.5, 0.0, 0.368], ["Ga", 0.6667, 0.3333, 0.368], ["Ga", 0.8333, 0.6667, 0.368], ["Ga", 0.8333, 0.1667, 0.368], ["N", 0.1667, 0.6667, 0.3547], ["N", 0.3333, 1.0, 0.3547], ["N", 0.1667, 0.1667, 0.3547], ["N", 0.3333, 0.5, 0.3547], ["N", 0.5, 0.8333, 0.3547], ["N", 0.5, 0.3333, 0.3547], ["N", 0.6667, 0.6667, 0.3547], ["N", 0.8333, 1.0, 0.3547], ["N", 0.6667, 0.1667, 0.3547], ["N", 0.8333, 0.5, 0.3547], ["N", 0.0, 0.8333, 0.3547], ["N", 1.0, 0.3333, 0.3547], ["H", 0.3333, 1.0, 0.3334], ["H", 0.1667, 0.1667, 0.3334], ["H", 0.3333, 0.5, 0.3334], ["H", 0.5, 0.8333, 0.3334], ["H", 0.6667, 0.6667, 0.3334], ["H", 0.6667, 0.1667, 0.3334], ["H", 0.8333, 0.5, 0.3334], ["H", 0.0, 0.8333, 0.3334], ["H", 1.0, 0.3333, 0.3334], ["Ga", 0.9961, 0.498, 0.0007], ["Ga", 0.1686, 0.8277, 0.001], ["Ga", 0.0019, 0.9989, 0.0011], ["Ga", 0.1673, 0.3314, 0.0015], ["Ga", 0.3302, 0.6594, 0.999], ["Ga", 0.3312, 0.1598, 0.0008], ["Ga", 0.5007, 0.5063, 0.0004], ["Ga", 0.672, 0.8346, 0.9971], ["Ga", 0.5034, 0.9976, 0.0033], ["Ga", 0.6631, 0.3359, 0.0003], ["Ga", 0.8384, 0.671, 0.002], ["Ga", 0.8347, 0.1644, 0.9997], ["N", 0.1663, 0.6614, 0.0139], ["N", 0.3343, 0.996, 0.0145], ["N", 0.167, 0.1641, 0.014], ["N", 0.3321, 0.498, 0.0143], ["N", 0.5012, 0.8263, 0.0119], ["N", 0.4948, 0.3337, 0.0125], ["N", 0.6705, 0.6698, 0.0131], ["N", 0.8345, 0.9992, 0.013], ["N", 0.6704, 0.1698, 0.0136], ["N", 0.8312, 0.5004, 0.0141], ["N", 0.0052, 0.8349, 0.0142], ["N", 0.9988, 0.3316, 0.0127], ["Ga", 0.167, 0.666, 0.0542], ["Ga", 0.333, 0.9994, 0.0548], ["Ga", 0.1668, 0.1663, 0.0545], ["Ga", 0.3333, 0.5002, 0.0544], ["Ga", 0.5003, 0.831, 0.0535], ["Ga", 0.4993, 0.3336, 0.0539], ["Ga", 0.6672, 0.6676, 0.0539], ["Ga", 0.8329, 0.9995, 0.0538], ["Ga", 0.668, 0.1679, 0.0543], ["Ga", 0.8332, 0.5, 0.0545], ["Ga", 0.001, 0.8338, 0.0546], ["Ga", 0.9996, 0.3331, 0.0539], ["N", 0.0, 0.5, 0.0674], ["N", 0.1667, 0.8333, 0.0674], ["N", 0.0, 0.0, 0.0674], ["N", 0.1667, 0.3333, 0.0674], ["N", 0.3333, 0.6667, 0.0674], ["N", 0.3333, 0.1667, 0.0674], ["N", 0.5, 0.5, 0.0674], ["N", 0.6667, 0.8333, 0.0674], ["N", 0.5, 0.0, 0.0674], ["N", 0.6667, 0.3333, 0.0674], ["N", 0.8333, 0.6667, 0.0674], ["N", 0.8333, 0.1667, 0.0674], ["Ga", 0.0, 0.5, 0.1082], ["Ga", 0.1667, 0.8333, 0.1082], ["Ga", 0.0, 0.0, 0.1082], ["Ga", 0.1667, 0.3333, 0.1082], ["Ga", 0.3333, 0.6667, 0.1082], ["Ga", 0.3333, 0.1667, 0.1082], ["Ga", 0.5, 0.5, 0.1082], ["Ga", 0.6667, 0.8333, 0.1082], ["Ga", 0.5, 0.0, 0.1082], ["Ga", 0.6667, 0.3333, 0.1082], ["Ga", 0.8333, 0.6667, 0.1082], ["Ga", 0.8333, 0.1667, 0.1082], ["N", 0.1667, 0.6667, 0.1215], ["N", 0.3333, 1.0, 0.1215], ["N", 0.1667, 0.1667, 0.1215], ["N", 0.3333, 0.5, 0.1215], ["N", 0.5, 0.8333, 0.1215], ["N", 0.5, 0.3333, 0.1215], ["N", 0.6667, 0.6667, 0.1215], ["N", 0.8333, 1.0, 0.1215], ["N", 0.6667, 0.1667, 0.1215], ["N", 0.8333, 0.5, 0.1215], ["N", 0.0, 0.8333, 0.1215], ["N", 1.0, 0.3333, 0.1215], ["Ga", 0.1667, 0.6667, 0.1623], ["Ga", 0.3333, 1.0, 0.1623], ["Ga", 0.1667, 0.1667, 0.1623], ["Ga", 0.3333, 0.5, 0.1623], ["Ga", 0.5, 0.8333, 0.1623], ["Ga", 0.5, 0.3333, 0.1623], ["Ga", 0.6667, 0.6667, 0.1623], ["Ga", 0.8333, 1.0, 0.1623], ["Ga", 0.6667, 0.1667, 0.1623], ["Ga", 0.8333, 0.5, 0.1623], ["Ga", 0.0, 0.8333, 0.1623], ["Ga", 1.0, 0.3333, 0.1623], ["N", 0.0, 0.5, 0.1756], ["N", 0.1667, 0.8333, 0.1756], ["N", 0.0, 0.0, 0.1756], ["N", 0.1667, 0.3333, 0.1756], ["N", 0.3333, 0.6667, 0.1756], ["N", 0.3333, 0.1667, 0.1756], ["N", 0.5, 0.5, 0.1756], ["N", 0.6667, 0.8333, 0.1756], ["N", 0.5, 0.0, 0.1756], ["N", 0.6667, 0.3333, 0.1756], ["N", 0.8333, 0.6667, 0.1756], ["N", 0.8333, 0.1667, 0.1756], ["Ga", 0.0, 0.5, 0.2164], ["Ga", 0.1667, 0.8333, 0.2164], ["Ga", 0.0, 0.0, 0.2164], ["Ga", 0.1667, 0.3333, 0.2164], ["Ga", 0.3333, 0.6667, 0.2164], ["Ga", 0.3333, 0.1667, 0.2164], ["Ga", 0.5, 0.5, 0.2164], ["Ga", 0.6667, 0.8333, 0.2164], ["Ga", 0.5, 0.0, 0.2164], ["Ga", 0.6667, 0.3333, 0.2164], ["Ga", 0.8333, 0.6667, 0.2164], ["Ga", 0.8333, 0.1667, 0.2164], ["N", 0.1667, 0.6667, 0.2297], ["N", 0.3333, 1.0, 0.2297], ["N", 0.1667, 0.1667, 0.2297], ["N", 0.3333, 0.5, 0.2297], ["N", 0.5, 0.8333, 0.2297], ["N", 0.5, 0.3333, 0.2297], ["N", 0.6667, 0.6667, 0.2297], ["N", 0.8333, 1.0, 0.2297], ["N", 0.6667, 0.1667, 0.2297], ["N", 0.8333, 0.5, 0.2297], ["N", 0.0, 0.8333, 0.2297], ["N", 1.0, 0.3333, 0.2297], ["H", 0.3333, 1.0, 0.2509], ["H", 0.1667, 0.1667, 0.2509], ["H", 0.3333, 0.5, 0.2509], ["H", 0.5, 0.8333, 0.2509], ["H", 0.6667, 0.6667, 0.2509], ["H", 0.6667, 0.1667, 0.2509], ["H", 0.8333, 0.5, 0.2509], ["H", 0.0, 0.8333, 0.2509], ["H", 1.0, 0.3333, 0.2509], ["Ga", 0.3432, 0.9878, 0.6374], ["O", 0.9814, 0.1022, 0.7975], ["O", 0.123, 0.6342, 0.9065], ["Ga", 0.1876, 0.8121, 0.8942], ["O", 0.3659, 0.3249, 0.9312], ["O", 0.8707, 0.8308, 0.7891], ["O", 0.8434, 0.5208, 0.9098], ["Ga", 0.1055, 0.315, 0.8982], ["O", 0.7573, 0.6062, 0.8682], ["Ga", 0.1485, 0.1426, 0.6363], ["O", 0.8149, 0.6678, 0.624], ["Ga", 0.1902, 0.1758, 0.9437], ["O", 0.9933, 0.567, 0.7227], ["O", 0.1319, 0.6977, 0.6693], ["Ga", 0.9506, 0.4608, 0.8945], ["Ga", 0.4134, 0.3042, 0.6446], ["Ga", 0.3982, 0.8966, 0.8485], ["N", 0.5555, 0.4185, 0.6689], ["O", 0.2855, 0.6159, 0.9607], ["N", 0.1222, 0.3228, 0.859], ["Ga", 0.8183, 0.4659, 0.7396], ["N", 0.6657, 0.3427, 0.9607], ["O", 0.1888, 0.829, 0.6217], ["O", 0.5417, 0.012, 0.7213], ["N", 0.6761, 0.4468, 0.7196], ["O", 0.8634, 0.9316, 0.6693], ["Ga", 0.8514, 0.026, 0.935], ["O", 0.559, 0.165, 0.9207], ["Ga", 0.379, 0.0116, 0.7321], ["O", 0.84, 0.8843, 0.9085], ["N", 0.2445, 0.2261, 0.6676], ["O", 0.1812, 0.321, 0.9636], ["Be", 0.1974, 0.9941, 0.8466], ["Ga", 0.4046, 0.6169, 0.8827], ["Ga", 0.0675, 0.7619, 0.7399], ["Ga", 0.9327, 0.1629, 0.7206], ["O", 0.6974, 0.0134, 0.9068], ["O", 0.6256, 0.3171, 0.8343], ["Ga", 0.9049, 0.8943, 0.7516], ["Ga", 0.3185, 0.1632, 0.7906], ["O", 0.2185, 0.8689, 0.8581], ["O", 0.6372, 0.6723, 0.7042], ["O", 0.5672, 0.7114, 0.9043], ["Ga", 0.8852, 0.9528, 0.8212], ["O", 0.848, 0.4393, 0.6624], ["N", 0.6376, 0.5657, 0.8125], ["O", 0.3705, 0.6783, 0.6231], ["O", 0.8131, 0.1427, 0.9602], ["Ga", 0.8, 0.6374, 0.7929], ["Ga", 0.7379, 0.52, 0.6516], ["Ga", 0.6704, 0.1773, 0.9502], ["O", 0.9933, 0.9937, 0.6202], ["O", 0.4948, 0.9778, 0.6208], ["O", 0.9789, 0.5137, 0.9623], ["Ga", 0.6589, 0.6655, 0.8455], ["Ga", 0.2028, 0.2249, 0.8466], ["O", 0.8301, 0.1958, 0.7534], ["O", 0.9738, 0.3405, 0.9147], ["O", 0.3741, 0.84, 0.8125], ["N", 0.7338, 0.8605, 0.8466], ["Be", 0.2434, 0.8199, 0.6866], ["Ga", 0.4438, 0.4885, 0.8128], ["Ga", 0.9936, 0.344, 0.8388], ["O", 0.7137, 0.8534, 0.9585], ["O", 0.8739, 0.7219, 0.7357], ["Ga", 0.7359, 0.2661, 0.6478], ["Ga", 0.3441, 0.9765, 0.949], ["O", 0.8953, 0.2086, 0.6855], ["Ga", 0.2205, 0.1628, 0.7339], ["Ga", 0.1983, 0.3339, 0.6895], ["Ga", 0.0105, 0.5651, 0.7933], ["Ga", 0.8083, 0.0681, 0.6606], ["Be", 0.5374, 0.015, 0.6858], ["O", 0.2285, 0.847, 0.7175], ["N", 0.3234, 0.1376, 0.6227], ["O", 0.0961, 0.9729, 0.7443], ["Be", 0.7084, 0.5205, 0.8962], ["O", 0.3267, 0.2675, 0.7627], ["O", 0.078, 0.8791, 0.9099], ["N", 0.6188, 0.9289, 0.6728], ["N", 0.1231, 0.2533, 0.7229], ["O", 0.8199, 0.175, 0.8239], ["O", 0.6578, 0.5424, 0.9269], ["Be", 0.7577, 0.6236, 0.7102], ["N", 0.8766, 0.3946, 0.8586], ["O", 0.6116, 0.9077, 0.7775], ["O", 0.4616, 0.5573, 0.8523], ["O", 0.5105, 0.012, 0.9651], ["N", 0.5333, 0.0783, 0.862], ["O", 0.3029, 0.1121, 0.9624], ["N", 0.0576, 0.1397, 0.9147], ["Ga", 0.5342, 0.3324, 0.9286], ["Ga", 0.7856, 0.4941, 0.8432], ["Ga", 0.0147, 0.9861, 0.8908], ["O", 0.162, 0.3213, 0.6212], ["O", 0.0599, 0.5441, 0.6219], ["O", 0.861, 0.6904, 0.9626], ["Ga", 0.4898, 0.2338, 0.8634], ["O", 0.8061, 0.1655, 0.6279], ["O", 0.8322, 0.4953, 0.7762], ["Ga", 0.5574, 0.2949, 0.6986], ["O", 0.3741, 0.0339, 0.7698], ["Ga", 0.0219, 0.843, 0.9476], ["N", 0.8043, 0.9644, 0.7292], ["O", 0.0493, 0.0045, 0.8515], ["Ga", 0.3031, 0.4938, 0.6376], ["O", 0.8435, 0.6563, 0.6804], ["O", 0.0129, 0.9976, 0.9617], ["O", 0.3765, 0.5852, 0.7941], ["O", 0.4274, 0.791, 0.8736], ["O", 0.353, 0.9131, 0.9139], ["O", 0.4483, 0.4659, 0.6218], ["O", 0.6788, 0.8343, 0.6214], ["O", 0.3322, 0.2971, 0.818], ["N", 0.1718, 0.8165, 0.9607], ["Ga", 0.8155, 0.514, 0.9473], ["Ga", 0.8407, 0.8357, 0.6372], ["Ga", 0.5337, 0.0144, 0.8988], ["N", 0.1263, 0.7257, 0.7739], ["Ga", 0.6977, 0.8741, 0.8845], ["O", 0.381, 0.1604, 0.7141], ["Ga", 0.5261, 0.8426, 0.639], ["O", 0.4966, 0.5718, 0.9644], ["O", 0.5726, 0.3657, 0.89], ["O", 0.2358, 0.011, 0.8141], ["Ga", 0.1469, 0.6402, 0.9454], ["Ga", 0.7081, 0.2107, 0.846], ["O", 0.6664, 0.3491, 0.623], ["O", 0.3744, 0.9348, 0.6719], ["Be", 0.1285, 0.6823, 0.6367], ["Ga", 0.9082, 0.2133, 0.7886], ["Ga", 0.4937, 0.5349, 0.6846], ["Ga", 0.9638, 0.5819, 0.6856], ["Ga", 0.4679, 0.7665, 0.7934], ["Ga", 0.6706, 0.0097, 0.7464], ["O", 0.0208, 0.4049, 0.801], ["O", 0.602, 0.1782, 0.6755], ["O", 0.2774, 0.4882, 0.9076], ["O", 0.9252, 0.6253, 0.8204], ["Ga", 0.7131, 0.8588, 0.6967], ["N", 0.3231, 0.5206, 0.6769], ["Ga", 0.6392, 0.6893, 0.9381], ["Ga", 0.3283, 0.4744, 0.9444], ["Ga", 0.2535, 0.8814, 0.7919], ["O", 0.2979, 0.1448, 0.8639]]}, "structure_after_r2scan": {"lattice_angstrom": [[9.567, 5.524, 0.0], [-9.567, 5.524, 0.0], [0.0, 0.0, 48.014]], "sites_fractional": [["Ga", 0.0096, 0.5064, 0.5863], ["Ga", 0.1694, 0.8317, 0.5842], ["Ga", 0.0026, 0.0014, 0.582], ["Ga", 0.1649, 0.3339, 0.583], ["Ga", 0.3369, 0.671, 0.5838], ["Ga", 0.3375, 0.1643, 0.5844], ["Ga", 0.4948, 0.4956, 0.5841], ["Ga", 0.6692, 0.8321, 0.5832], ["Ga", 0.5019, 0.9986, 0.583], ["Ga", 0.6677, 0.3361, 0.5849], ["Ga", 0.8318, 0.663, 0.585], ["Ga", 0.831, 0.1674, 0.5871], ["N", 0.1729, 0.6704, 0.5698], ["N", 0.3349, 0.9981, 0.5703], ["N", 0.1701, 0.1675, 0.5706], ["N", 0.3319, 0.5019, 0.5704], ["N", 0.505, 0.8341, 0.5702], ["N", 0.501, 0.333, 0.5707], ["N", 0.6655, 0.6629, 0.5713], ["N", 0.8347, 0.0037, 0.5714], ["N", 0.668, 0.1684, 0.5718], ["N", 0.838, 0.5015, 0.572], ["N", 0.9995, 0.8307, 0.5716], ["N", 0.9956, 0.332, 0.572], ["Ga", 0.1675, 0.667, 0.5301], ["Ga", 0.3333, 0.9996, 0.5301], ["Ga", 0.1679, 0.1673, 0.5301], ["Ga", 0.3332, 0.5007, 0.5301], ["Ga", 0.5001, 0.8331, 0.5299], ["Ga", 0.5002, 0.3332, 0.5304], ["Ga", 0.6665, 0.6657, 0.5305], ["Ga", 0.8332, 0.0016, 0.5305], ["Ga", 0.6674, 0.1674, 0.5308], ["Ga", 0.8345, 0.5003, 0.5311], ["Ga", 1.0, 0.8322, 0.5305], ["Ga", 0.9985, 0.3332, 0.5311], ["N", 0.0, 0.5, 0.5169], ["N", 0.1667, 0.8333, 0.5169], ["N", 0.0, 0.0, 0.5169], ["N", 0.1667, 0.3333, 0.5169], ["N", 0.3333, 0.6667, 0.5169], ["N", 0.3333, 0.1667, 0.5169], ["N", 0.5, 0.5, 0.5169], ["N", 0.6667, 0.8333, 0.5169], ["N", 0.5, 0.0, 0.5169], ["N", 0.6667, 0.3333, 0.5169], ["N", 0.8333, 0.6667, 0.5169], ["N", 0.8333, 0.1667, 0.5169], ["Ga", 0.0, 0.5, 0.4762], ["Ga", 0.1667, 0.8333, 0.4762], ["Ga", 0.0, 0.0, 0.4762], ["Ga", 0.1667, 0.3333, 0.4762], ["Ga", 0.3333, 0.6667, 0.4762], ["Ga", 0.3333, 0.1667, 0.4762], ["Ga", 0.5, 0.5, 0.4762], ["Ga", 0.6667, 0.8333, 0.4762], ["Ga", 0.5, 0.0, 0.4762], ["Ga", 0.6667, 0.3333, 0.4762], ["Ga", 0.8333, 0.6667, 0.4762], ["Ga", 0.8333, 0.1667, 0.4762], ["N", 0.1667, 0.6667, 0.4628], ["N", 0.3333, 1.0, 0.4628], ["N", 0.1667, 0.1667, 0.4628], ["N", 0.3333, 0.5, 0.4628], ["N", 0.5, 0.8333, 0.4628], ["N", 0.5, 0.3333, 0.4628], ["N", 0.6667, 0.6667, 0.4628], ["N", 0.8333, 1.0, 0.4628], ["N", 0.6667, 0.1667, 0.4628], ["N", 0.8333, 0.5, 0.4628], ["N", 0.0, 0.8333, 0.4628], ["N", 1.0, 0.3333, 0.4628], ["Ga", 0.1667, 0.6667, 0.4221], ["Ga", 0.3333, 1.0, 0.4221], ["Ga", 0.1667, 0.1667, 0.4221], ["Ga", 0.3333, 0.5, 0.4221], ["Ga", 0.5, 0.8333, 0.4221], ["Ga", 0.5, 0.3333, 0.4221], ["Ga", 0.6667, 0.6667, 0.4221], ["Ga", 0.8333, 1.0, 0.4221], ["Ga", 0.6667, 0.1667, 0.4221], ["Ga", 0.8333, 0.5, 0.4221], ["Ga", 0.0, 0.8333, 0.4221], ["Ga", 1.0, 0.3333, 0.4221], ["N", 0.0, 0.5, 0.4088], ["N", 0.1667, 0.8333, 0.4088], ["N", 0.0, 0.0, 0.4088], ["N", 0.1667, 0.3333, 0.4088], ["N", 0.3333, 0.6667, 0.4088], ["N", 0.3333, 0.1667, 0.4088], ["N", 0.5, 0.5, 0.4088], ["N", 0.6667, 0.8333, 0.4088], ["N", 0.5, 0.0, 0.4088], ["N", 0.6667, 0.3333, 0.4088], ["N", 0.8333, 0.6667, 0.4088], ["N", 0.8333, 0.1667, 0.4088], ["Ga", 0.0, 0.5, 0.368], ["Ga", 0.1667, 0.8333, 0.368], ["Ga", 0.0, 0.0, 0.368], ["Ga", 0.1667, 0.3333, 0.368], ["Ga", 0.3333, 0.6667, 0.368], ["Ga", 0.3333, 0.1667, 0.368], ["Ga", 0.5, 0.5, 0.368], ["Ga", 0.6667, 0.8333, 0.368], ["Ga", 0.5, 0.0, 0.368], ["Ga", 0.6667, 0.3333, 0.368], ["Ga", 0.8333, 0.6667, 0.368], ["Ga", 0.8333, 0.1667, 0.368], ["N", 0.1667, 0.6667, 0.3547], ["N", 0.3333, 1.0, 0.3547], ["N", 0.1667, 0.1667, 0.3547], ["N", 0.3333, 0.5, 0.3547], ["N", 0.5, 0.8333, 0.3547], ["N", 0.5, 0.3333, 0.3547], ["N", 0.6667, 0.6667, 0.3547], ["N", 0.8333, 1.0, 0.3547], ["N", 0.6667, 0.1667, 0.3547], ["N", 0.8333, 0.5, 0.3547], ["N", 0.0, 0.8333, 0.3547], ["N", 1.0, 0.3333, 0.3547], ["H", 0.3333, 1.0, 0.3334], ["H", 0.1667, 0.1667, 0.3334], ["H", 0.3333, 0.5, 0.3334], ["H", 0.5, 0.8333, 0.3334], ["H", 0.6667, 0.6667, 0.3334], ["H", 0.6667, 0.1667, 0.3334], ["H", 0.8333, 0.5, 0.3334], ["H", 0.0, 0.8333, 0.3334], ["H", 1.0, 0.3333, 0.3334], ["Ga", 0.9939, 0.4983, 0.0005], ["Ga", 0.1667, 0.828, 0.0007], ["Ga", 0.001, 0.9989, 0.0007], ["Ga", 0.165, 0.3313, 0.0013], ["Ga", 0.3276, 0.6591, 0.9984], ["Ga", 0.3292, 0.1606, 0.0004], ["Ga", 0.4985, 0.5078, 0.9994], ["Ga", 0.6702, 0.8351, 0.9959], ["Ga", 0.5017, 0.9992, 0.0028], ["Ga", 0.6612, 0.3386, 0.0005], ["Ga", 0.8371, 0.6718, 0.0012], ["Ga", 0.8327, 0.1643, 0.9991], ["N", 0.1646, 0.6617, 0.0139], ["N", 0.3327, 0.9969, 0.0144], ["N", 0.1655, 0.1646, 0.014], ["N", 0.3304, 0.4986, 0.0141], ["N", 0.4997, 0.8273, 0.0114], ["N", 0.4921, 0.335, 0.0126], ["N", 0.6689, 0.6705, 0.0125], ["N", 0.8328, 0.9989, 0.0125], ["N", 0.6691, 0.1711, 0.0135], ["N", 0.8303, 0.502, 0.0142], ["N", 0.0034, 0.8348, 0.0142], ["N", 0.9967, 0.3317, 0.0127], ["Ga", 0.1669, 0.666, 0.0541], ["Ga", 0.3328, 0.9995, 0.0546], ["Ga", 0.1666, 0.1663, 0.0543], ["Ga", 0.3331, 0.5002, 0.0541], ["Ga", 0.5001, 0.8311, 0.0531], ["Ga", 0.4986, 0.3339, 0.0537], ["Ga", 0.667, 0.6677, 0.0535], ["Ga", 0.8327, 0.9995, 0.0535], ["Ga", 0.6679, 0.168, 0.0541], ["Ga", 0.8332, 0.5005, 0.0544], ["Ga", 0.0008, 0.8337, 0.0544], ["Ga", 0.9993, 0.3331, 0.0537], ["N", 0.0, 0.5, 0.0674], ["N", 0.1667, 0.8333, 0.0674], ["N", 0.0, 0.0, 0.0674], ["N", 0.1667, 0.3333, 0.0674], ["N", 0.3333, 0.6667, 0.0674], ["N", 0.3333, 0.1667, 0.0674], ["N", 0.5, 0.5, 0.0674], ["N", 0.6667, 0.8333, 0.0674], ["N", 0.5, 0.0, 0.0674], ["N", 0.6667, 0.3333, 0.0674], ["N", 0.8333, 0.6667, 0.0674], ["N", 0.8333, 0.1667, 0.0674], ["Ga", 0.0, 0.5, 0.1082], ["Ga", 0.1667, 0.8333, 0.1082], ["Ga", 0.0, 0.0, 0.1082], ["Ga", 0.1667, 0.3333, 0.1082], ["Ga", 0.3333, 0.6667, 0.1082], ["Ga", 0.3333, 0.1667, 0.1082], ["Ga", 0.5, 0.5, 0.1082], ["Ga", 0.6667, 0.8333, 0.1082], ["Ga", 0.5, 0.0, 0.1082], ["Ga", 0.6667, 0.3333, 0.1082], ["Ga", 0.8333, 0.6667, 0.1082], ["Ga", 0.8333, 0.1667, 0.1082], ["N", 0.1667, 0.6667, 0.1215], ["N", 0.3333, 1.0, 0.1215], ["N", 0.1667, 0.1667, 0.1215], ["N", 0.3333, 0.5, 0.1215], ["N", 0.5, 0.8333, 0.1215], ["N", 0.5, 0.3333, 0.1215], ["N", 0.6667, 0.6667, 0.1215], ["N", 0.8333, 1.0, 0.1215], ["N", 0.6667, 0.1667, 0.1215], ["N", 0.8333, 0.5, 0.1215], ["N", 0.0, 0.8333, 0.1215], ["N", 1.0, 0.3333, 0.1215], ["Ga", 0.1667, 0.6667, 0.1623], ["Ga", 0.3333, 1.0, 0.1623], ["Ga", 0.1667, 0.1667, 0.1623], ["Ga", 0.3333, 0.5, 0.1623], ["Ga", 0.5, 0.8333, 0.1623], ["Ga", 0.5, 0.3333, 0.1623], ["Ga", 0.6667, 0.6667, 0.1623], ["Ga", 0.8333, 1.0, 0.1623], ["Ga", 0.6667, 0.1667, 0.1623], ["Ga", 0.8333, 0.5, 0.1623], ["Ga", 0.0, 0.8333, 0.1623], ["Ga", 1.0, 0.3333, 0.1623], ["N", 0.0, 0.5, 0.1756], ["N", 0.1667, 0.8333, 0.1756], ["N", 0.0, 0.0, 0.1756], ["N", 0.1667, 0.3333, 0.1756], ["N", 0.3333, 0.6667, 0.1756], ["N", 0.3333, 0.1667, 0.1756], ["N", 0.5, 0.5, 0.1756], ["N", 0.6667, 0.8333, 0.1756], ["N", 0.5, 0.0, 0.1756], ["N", 0.6667, 0.3333, 0.1756], ["N", 0.8333, 0.6667, 0.1756], ["N", 0.8333, 0.1667, 0.1756], ["Ga", 0.0, 0.5, 0.2164], ["Ga", 0.1667, 0.8333, 0.2164], ["Ga", 0.0, 0.0, 0.2164], ["Ga", 0.1667, 0.3333, 0.2164], ["Ga", 0.3333, 0.6667, 0.2164], ["Ga", 0.3333, 0.1667, 0.2164], ["Ga", 0.5, 0.5, 0.2164], ["Ga", 0.6667, 0.8333, 0.2164], ["Ga", 0.5, 0.0, 0.2164], ["Ga", 0.6667, 0.3333, 0.2164], ["Ga", 0.8333, 0.6667, 0.2164], ["Ga", 0.8333, 0.1667, 0.2164], ["N", 0.1667, 0.6667, 0.2297], ["N", 0.3333, 1.0, 0.2297], ["N", 0.1667, 0.1667, 0.2297], ["N", 0.3333, 0.5, 0.2297], ["N", 0.5, 0.8333, 0.2297], ["N", 0.5, 0.3333, 0.2297], ["N", 0.6667, 0.6667, 0.2297], ["N", 0.8333, 1.0, 0.2297], ["N", 0.6667, 0.1667, 0.2297], ["N", 0.8333, 0.5, 0.2297], ["N", 0.0, 0.8333, 0.2297], ["N", 1.0, 0.3333, 0.2297], ["H", 0.3333, 1.0, 0.2509], ["H", 0.1667, 0.1667, 0.2509], ["H", 0.3333, 0.5, 0.2509], ["H", 0.5, 0.8333, 0.2509], ["H", 0.6667, 0.6667, 0.2509], ["H", 0.6667, 0.1667, 0.2509], ["H", 0.8333, 0.5, 0.2509], ["H", 0.0, 0.8333, 0.2509], ["H", 1.0, 0.3333, 0.2509], ["Ga", 0.3428, 0.9885, 0.6382], ["O", 0.9618, 0.1004, 0.795], ["O", 0.105, 0.6328, 0.9073], ["Ga", 0.1951, 0.8085, 0.8921], ["O", 0.355, 0.3211, 0.9309], ["O", 0.8697, 0.8348, 0.789], ["O", 0.8237, 0.5118, 0.9095], ["Ga", 0.0895, 0.3103, 0.8982], ["O", 0.7415, 0.6051, 0.8674], ["Ga", 0.1556, 0.1531, 0.6372], ["O", 0.8193, 0.6731, 0.6248], ["Ga", 0.179, 0.171, 0.9433], ["O", 0.9984, 0.5478, 0.7239], ["O", 0.134, 0.6921, 0.6703], ["Ga", 0.9363, 0.461, 0.8931], ["Ga", 0.4247, 0.3109, 0.6455], ["Ga", 0.384, 0.8971, 0.8485], ["N", 0.5665, 0.4272, 0.6701], ["O", 0.2766, 0.612, 0.9607], ["N", 0.1094, 0.325, 0.8591], ["Ga", 0.8186, 0.4124, 0.7421], ["N", 0.6602, 0.3497, 0.9613], ["O", 0.1878, 0.8293, 0.6227], ["O", 0.5384, 0.019, 0.7212], ["N", 0.7045, 0.4455, 0.7204], ["O", 0.8641, 0.9345, 0.67], ["Ga", 0.8418, 0.0287, 0.9324], ["O", 0.5674, 0.1802, 0.9204], ["Ga", 0.3715, 0.0171, 0.7314], ["O", 0.8281, 0.8777, 0.9066], ["N", 0.2541, 0.2452, 0.6678], ["O", 0.1736, 0.3179, 0.9634], ["Be", 0.1796, 0.0014, 0.8446], ["Ga", 0.3835, 0.612, 0.8807], ["Ga", 0.0648, 0.7292, 0.7405], ["Ga", 0.9529, 0.1634, 0.7155], ["O", 0.6957, 0.0159, 0.9049], ["O", 0.6055, 0.308, 0.8333], ["Ga", 0.9289, 0.9171, 0.7533], ["Ga", 0.3051, 0.1643, 0.7874], ["O", 0.2121, 0.8852, 0.8576], ["O", 0.6541, 0.6796, 0.7062], ["O", 0.5482, 0.7204, 0.902], ["Ga", 0.8796, 0.9536, 0.8207], ["O", 0.8542, 0.4404, 0.6614], ["N", 0.6472, 0.5607, 0.8126], ["O", 0.3747, 0.6795, 0.6227], ["O", 0.8066, 0.143, 0.9599], ["Ga", 0.8093, 0.644, 0.7911], ["Ga", 0.749, 0.5283, 0.6534], ["Ga", 0.6698, 0.1873, 0.9507], ["O", 0.9983, 0.0013, 0.6212], ["O", 0.4925, 0.9753, 0.6215], ["O", 0.9731, 0.5126, 0.9624], ["Ga", 0.6434, 0.6623, 0.8443], ["Ga", 0.2265, 0.2709, 0.8459], ["O", 0.8162, 0.2337, 0.7539], ["O", 0.9549, 0.3357, 0.9133], ["O", 0.3873, 0.8583, 0.8122], ["N", 0.7071, 0.8576, 0.8429], ["Be", 0.2402, 0.8191, 0.6874], ["Ga", 0.457, 0.4952, 0.806], ["Ga", 0.9797, 0.3452, 0.8388], ["O", 0.707, 0.8548, 0.9572], ["O", 0.898, 0.7426, 0.7365], ["Ga", 0.7346, 0.2676, 0.6475], ["Ga", 0.3383, 0.9766, 0.9487], ["O", 0.9015, 0.2102, 0.683], ["Ga", 0.2407, 0.1989, 0.7341], ["Ga", 0.2164, 0.361, 0.6893], ["Ga", 0.0139, 0.5703, 0.7949], ["Ga", 0.8023, 0.0651, 0.6597], ["Be", 0.5353, 0.0175, 0.6862], ["O", 0.2203, 0.849, 0.718], ["N", 0.3266, 0.1414, 0.6238], ["O", 0.1196, 0.0253, 0.7498], ["Be", 0.6943, 0.5186, 0.8948], ["O", 0.3583, 0.3001, 0.7624], ["O", 0.0803, 0.8811, 0.9093], ["N", 0.6176, 0.9285, 0.6739], ["N", 0.1364, 0.2828, 0.7226], ["O", 0.8107, 0.1767, 0.8246], ["O", 0.6431, 0.5461, 0.925], ["Be", 0.7791, 0.628, 0.713], ["N", 0.8599, 0.3967, 0.8574], ["O", 0.6373, 0.9601, 0.7792], ["O", 0.4467, 0.5546, 0.8506], ["O", 0.5074, 0.0205, 0.9649], ["N", 0.5237, 0.0751, 0.8624], ["O", 0.2992, 0.1132, 0.9623], ["N", 0.0431, 0.1333, 0.9143], ["Ga", 0.5277, 0.3381, 0.9277], ["Ga", 0.7644, 0.495, 0.8399], ["Ga", 0.0072, 0.9787, 0.8897], ["O", 0.1682, 0.328, 0.6212], ["O", 0.0628, 0.5465, 0.6217], ["O", 0.8602, 0.6914, 0.962], ["Ga", 0.4748, 0.2282, 0.8626], ["O", 0.8022, 0.1641, 0.6272], ["O", 0.8447, 0.506, 0.7749], ["Ga", 0.569, 0.3028, 0.6999], ["O", 0.3743, 0.0442, 0.7691], ["Ga", 0.0213, 0.8433, 0.9463], ["N", 0.8156, 0.9845, 0.7299], ["O", 0.0229, 0.9849, 0.8506], ["Ga", 0.3147, 0.4985, 0.6376], ["O", 0.8573, 0.6587, 0.6822], ["O", 0.0146, 0.9964, 0.9618], ["O", 0.4325, 0.6291, 0.7901], ["O", 0.3466, 0.7536, 0.8725], ["O", 0.3556, 0.9216, 0.9137], ["O", 0.4564, 0.4684, 0.6217], ["O", 0.6825, 0.8392, 0.6221], ["O", 0.3287, 0.3113, 0.8146], ["N", 0.1694, 0.8162, 0.9608], ["Ga", 0.8113, 0.5155, 0.9469], ["Ga", 0.8456, 0.8416, 0.6379], ["Ga", 0.5373, 0.0304, 0.8994], ["N", 0.1369, 0.7267, 0.7751], ["Ga", 0.6932, 0.8747, 0.8819], ["O", 0.3855, 0.1732, 0.7138], ["Ga", 0.525, 0.8411, 0.6401], ["O", 0.4894, 0.5723, 0.9635], ["O", 0.5554, 0.363, 0.8889], ["O", 0.2268, 0.0171, 0.8124], ["Ga", 0.14, 0.6394, 0.9452], ["Ga", 0.6961, 0.2126, 0.8456], ["O", 0.6632, 0.3485, 0.623], ["O", 0.3713, 0.9369, 0.673], ["Be", 0.128, 0.6815, 0.6377], ["Ga", 0.8905, 0.2151, 0.7886], ["Ga", 0.5119, 0.5496, 0.6853], ["Ga", 0.966, 0.5709, 0.6873], ["Ga", 0.51, 0.8087, 0.7966], ["Ga", 0.6794, 0.0358, 0.7451], ["O", 0.0171, 0.4053, 0.8014], ["O", 0.6029, 0.1795, 0.6753], ["O", 0.2651, 0.4829, 0.9074], ["O", 0.9244, 0.6287, 0.8206], ["Ga", 0.7184, 0.8647, 0.6985], ["N", 0.3464, 0.5439, 0.6763], ["Ga", 0.6257, 0.6941, 0.9353], ["Ga", 0.3198, 0.471, 0.9436], ["Ga", 0.2589, 0.8908, 0.7913], ["O", 0.2834, 0.1554, 0.8619]]}, "definitions": "The barrier for holes is the channel's valence edge less the insulator's, and that for electrons is the insulator's conduction edge less the channel's. By our own rule, the glass's valence edge passes over one filled level for every 20 anions, which in oxides usually puts it 0.2 to 0.7 eV under the highest, and with nitrogen can put it further. Its conduction edge passes over up to as many empty levels that are spread over fewer than ten atoms.", "run_times": ["r²SCAN and HSE06 on the channel's crystal (4 atoms): 11 s on 16 vCPUs (Intel Xeon).", "melt, quench and vibrations of the glass with PET-MAD, 6 runs (132 atoms): 1,112 to 2,345 s each on 4 vCPUs (AMD EPYC, Intel Xeon).", "r²SCAN relaxation of the glass in the DFT code, 6 runs (132 atoms): 238 to 666 s each on 16 vCPUs (AMD EPYC).", "levels of the glass in the DFT code, once with HSE06 and twice with dielectric-dependent PBE0, 6 runs (132 atoms): 430 to 1,389 s each on 16 vCPUs (AMD EPYC, Intel Xeon).", "melt and quench of the insulator on the channel with PET-MAD, 10 runs (313 atoms): 888 to 1,749 s each on 16 vCPUs (AMD EPYC, Intel Xeon).", "r²SCAN relaxation of the stack in the DFT code, 10 runs (403 atoms): 403 to 1,010 s each on 16 vCPUs (AMD EPYC, Intel Xeon)."]}